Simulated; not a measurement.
{"formula": "LaPtAl", "space_group": "Pnma", "property": "surface energy and work function", "of": {"face": "(1 0 1)", "termination": "La, with Pt at 0.18 Å beneath it as cut"}, "method": {"name": "r²SCAN on a slab", "program": "dft", "known_error": "In our r²SCAN tests, work functions were 0.2 eV too low on average and up to 0.7 (37 faces of 16 crystals), and five elements' mean surface energies within 21% of measurement; compounds' are untested."}, "notes": ["The surface stress is rough: in our test on one face of a metal, it went from 0.8 to 1.9 N/m with the mesh and the thickness.", "The cut breaks 12.3 La–Al (3.39 to 3.48 Å), 12.3 La–La (3.62 to 3.83 Å), 12.3 La–Pt (2.93 to 3.33 Å) and 4.1 Pt–Al (2.71 Å) bonds per nm², for the two new faces together.", "The slab is bare and stoichiometric. A learned potential (PET-OMat) chose its cut and starting positions, from which r²SCAN relaxed it. A reconstruction may have been missed, and no other thickness was tried.", "The values leave out spin–orbit coupling."], "values": {"surface_energy_J_per_m2": 0.96, "work_function_eV": 2.47, "tensile_surface_stress_averaged_over_directions_N_per_m": 2.1, "outer_atoms_move_out_from_slab_middle_A": {"La": -0.09}}, "structure": {"cell": {"a": 7.303, "b": 4.569, "c": 7.828}, "sites": [["La", "4c", 0.0384, 0.25, 0.1754], ["Pt", "4c", 0.2879, 0.25, 0.8823], ["Al", "4c", 0.1386, 0.25, 0.5661]], "relaxed_in": "r²SCAN", "starting_structure": "a calculated one from the Materials Project", "slab": {"atoms": 24, "thickness_A": 10.7, "surface_cell": {"a": 4.57, "b": 10.71, "gamma": 90.0}}}, "ground_state": {"method": "r²SCAN", "program": "dft", "energy_above_hull_meV_per_atom": 0, "magnetic_order": "none"}, "run_times": {"this_property": ["The learned potential PET-OMat, first guess at the structure, which DFT may not use (12 atoms): 10 s on 4 vCPUs (AMD EPYC).", "The learned potential PET-OMat, screening and relaxations of candidate slabs, 3 runs (at most 112 atoms): from 43 s (1 face) to 3.4 min (13 faces) on 16 vCPUs, summing to 4.8 min.", "r²SCAN relaxation in a fixed cell, 4 runs (24 atoms, cell with vacuum): from 18 s (40 k-points, 5 steps) to 66 s (32 k-points, 7 steps) on 16 vCPUs, summing to 2.6 min.", "r²SCAN single point, 7 runs: from 9 s (12 atoms, 756 k-points) to 84 s (24 atoms, 72 k-points, cell with vacuum) on 16 vCPUs, summing to 4.0 min.", "Together these used 3.1 vCPU-hours.", "These runs were for 4 cuts of its faces together."]}}